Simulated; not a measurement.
{"formula": "Na4PaU3N8", "space_group": "R-3m", "property": "electric field gradients and quadrupole couplings", "method": {"name": "r²SCAN", "program": "dft", "known_error": "In our tests on 74 crystals, none a known magnet or with a U, 83 quadrupole couplings lay typically 10% from the measured ones, but small ones can be far off, and in four salts with nearly degenerate d orbitals Fe's Mössbauer splittings were mostly 1.6 to 3 times too large."}, "notes": ["The gradients are for atoms at rest. Vzz is the tensor's principal value of largest size. A coupling is the size of eQVzz/h, for the isotope's tabulated quadrupole moment Q (Stone, IAEA, INDC(NDS)-0833, 2021). A site's number counts its element's sites in the structure's order.", "Spin–orbit coupling is left out, which can move the gradients at and beside Pa and U. In our tests it moved some heavy elements' by next to nothing, and Bi's in Bi₂Se₃ by over half.", "The gradients are those of the magnetic state, whose order, uneven filling of the orbitals or slight distortion can give a site a gradient or an asymmetry that the structure's symmetry forbids. Where it makes a site's atoms differ, the largest is given. An NQR line leaves out the hyperfine field of that order, which would split it.", "The remaining notes are on the crystal's structure and ground state.", "Few compounds of Pa have been made, so a missing competing phase is likelier than usual.", "A partly filled 5f shell has several states in r²SCAN, and a calculation can end in one that is up to 0.1 eV per atom above the lowest, with another gap and another ranking of the magnetic orders. In our tests against measurement, r²SCAN bound U₂N₃ too strongly, by 0.12 to 0.15 eV per atom, though it had UN's formation energy right.", "The ground state's moments on uranium are the spins alone, without the orbital moments that spin–orbit coupling brings. The real moments on uranium, and their order, may be quite different, or they may vanish.", "r²SCAN puts the filled 5f levels of uranium too high and the empty ones too low, so the real gap may be much wider than r²SCAN's.", "With spin–orbit coupling a gap in r²SCAN is usually too narrow, so it needn't be nearer the real one than the gap without.", "r²SCAN can choose the wrong magnetic order, or give one to a crystal that really has none."], "caution": "The crystal's structure or ground state is in some doubt; see the notes after the results.", "structure": {"cell": {"a": 7.066, "c": 16.875}, "sites": [["Na", "3a", 0, 0, 0], ["Na", "9e", 0.5, 0, 0], ["Pa", "3b", 0, 0, 0.5], ["U", "9d", 0.5, 0, 0.5], ["N", "6c", 0, 0, 0.2279], ["N", "18h", 0.165, 0.835, 0.1057]], "relaxed_in": "r²SCAN", "starting_structure": "a calculated one from the Alexandria database"}, "values": {"sites": {"Na1": {"Vzz_1e21_V_per_m2": -0.65, "asymmetry": 0.01, "Vzz_axis": "along c", "isotope": "23Na", "quadrupole_coupling_size_MHz": 1.65, "highest_NQR_line_MHz": 0.823}, "Na2": {"Vzz_1e21_V_per_m2": -0.58, "asymmetry": 0.14, "Vzz_axis": "at 42° to its shortest bond (to N)", "isotope": "23Na", "quadrupole_coupling_size_MHz": 1.47, "highest_NQR_line_MHz": 0.737}, "Pa": {"Vzz_1e21_V_per_m2": null}, "U": {"Vzz_1e21_V_per_m2": null}, "N1": {"Vzz_1e21_V_per_m2": 1.65, "asymmetry": 0.03, "isotope": "14N", "quadrupole_coupling_size_MHz": 0.816, "highest_NQR_line_MHz": 0.617}, "N2": {"Vzz_1e21_V_per_m2": 1.89, "asymmetry": 0.19, "isotope": "14N", "quadrupole_coupling_size_MHz": 0.932, "highest_NQR_line_MHz": 0.745}}}, "ground_state": {"method": "r²SCAN", "program": "dft", "energy_above_hull_meV_per_atom": 0, "magnetic_order": "ferrimagnetic", "kind_of_order_is_decided_in_this_method": false}, "notes_on_the_results": {"notes": ["In 10²¹ V/m², Vzz comes out as +88.1 (asymmetry 0.00) at Pa and +80.3 (asymmetry 0.02) at U. That isn't given as a value, since the f shell may be partly filled, and this calculation can't be relied on for which of its orbitals are filled.", "The remaining notes are on the crystal's structure and ground state.", "The magnetic order is undecided, since the lowest states are too close to rank with confidence.", "The gap depends on the order: in r²SCAN and on the same k-points, another state, with opposed spins and no net moment, has a gap that is 0.13 eV wider."]}, "run_times": {"this_property": ["r²SCAN single point with electric field gradients (16 atoms, 6×6×6 k-mesh, spin-polarised): 72 s on 16 vCPUs (Intel Xeon)."]}}